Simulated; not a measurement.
{"formula": "MgPd6Ga", "space_group": "Cmmm", "property": "Bader charges", "method": {"name": "r²SCAN, with Bader's analysis of the density", "program": "our DFT code", "known_error": "In our tests on over 100 crystals, our DFT code's and VASP's mean charges of an element differed by 0.01 e in the median, and by about 0.3 e at most, in perchlorates, where our DFT code's match a calculation with all the electrons."}, "notes": ["Sites are numbered by element in the order of the structure's list, and are given only where an element's atoms differ by 0.05 e or more.", "A Bader charge is not an oxidation state: in a salt it's usually smaller, and in an alloy it also counts how the atoms share the space.", "Our own script averages the atoms' charges, and gives any maximum of the density on a bond between two like atoms of a non-metal or metalloid to those atoms.", "Electrons between the atoms, as in an electride, count as an atom's unless the density has a maximum there."], "structure": {"cell": {"a": 7.229, "b": 8.106, "c": 4.086}, "sites": [["Mg", "2a", 0, 0, 0], ["Pd", "4e", 0.25, 0.25, 0], ["Pd", "4h", 0.2927, 0, 0.5], ["Pd", "4j", 0, 0.218, 0.5], ["Ga", "2b", 0.5, 0, 0]], "relaxed_in": "r²SCAN", "starting_structure": "a calculated one from the Alexandria database"}, "values": {"mean_charges_e": {"Mg": 1.62, "Pd": -0.38, "Ga": 0.69}, "charges_of_unlike_sites_e": {"Pd1": -0.41, "Pd2": -0.35, "Pd3": -0.38}, "mean_basin_volumes_Å3": {"Mg": 5.3, "Pd": 17.1, "Ga": 11.7}}, "ground_state": {"method": "r²SCAN", "program": "our DFT code", "energy_above_hull_meV_per_atom": 29, "magnetic_order": "none"}, "run_times": {"this_property": ["Our DFT code, r²SCAN single point with Bader charges (8 atoms, 800 k-points): 34 s on 4 vCPUs (AMD EPYC)."]}}